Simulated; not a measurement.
{"fragment": "Mo(PF3)6", "formula": "MoP6F18", "covered_by": "N*, 8 in the cell, or 4.6 a nm²", "face": "Mo(110)", "about": "Part of a network of reactions for the thermal atomic layer deposition of Mo on itself. The slab was cut from the crystal at rev-vdW-DF2's lattice (a = 3.149 Å), and is 6.7 Å thick, with its lowest 50% of atoms held. In rev-vdW-DF2's tests of this slab with Cl, CO and an adatom, a finer k-mesh than the energies' moved an energy of adsorption by up to 0.03 eV (1.5%), a wider cell (where the site was the same) by 0.02 eV (0.8%), and more held layers by 0.02 eV (0.9%), where the percentages are of those energies' mean size. ", "method": "Plane-wave PAW DFT in our DFT code. rev-vdW-DF2 made the structures and vibrations, from starts that learned potentials proposed, and r²SCAN+rVV10, optB88-vdW and RPBE are single points on those structures. optB88-vdW is close kin to rev-vdW-DF2, so their agreement shows little. RPBE has no dispersion, so it binds large fragments too weakly, to the slab and to each other. A star marks what is adsorbed. Energies are electronic, with no zero-point energy unless they say so. PET-MAD ran with D3 dispersion. The slab is Mo100, with its lowest 50 atoms held, in a cell of 1.75 nm² by 30 Å, with a dipole correction. Its k-mesh is 2×2 shifted for structures and 3×3 for energies, which are extrapolated from a Gaussian smearing of 0.2 eV. Each energy had a search for lower electronic states. rev-vdW-DF2's also tested for a magnet, and the other methods have spin only where it found one. In a bond or a structure the slab's atoms are marked (s) and the layer's (l), and z is from the slab's highest atom under the layer alone. Atoms count as bonded within 1.22 times the sum of their covalent radii plus 0.1 Å, and hollows of different stacking aren't told apart. Wavenumbers are with the slab held still, so by the reduced mass the stretch of a bond to one of its atoms is too low, by up to about half where that atom is much the lighter. The layer is held still too, so the stretch of a heavy atom's bond to one of its light atoms can be several times too low. The layer's copies are spectators, and whatever the equation names is added to them. Every structure has that same count, which stay whole on the slab but are arranged anew, and its energy is taken against the layer alone, as its own search arranged it, which needn't be the lowest way. What is added can squeeze the spectators into the rest of a small cell, which can cost more than on a wide face at this coverage. Only a metal atom that is added, bare or in a complex, may bond to spectators, and not if one of its ligands is their like. Any other bond to one counts as another species, and so as another step. Whether such a layer would form, or last at a process's temperature, isn't tested here.", "the_layer_alone_in_rev-vdW-DF2": {"copies_by_their_bonds": {"N to 3 Mo": 5, "N to 4 Mo": 3}}, "known_errors": ["Against 9 binding energies of H, O and small molecules on Ru, Rh and Ir, derived from measurements, the mean absolute error was 0.33 eV (29% of the mean size) in rev-vdW-DF2, 0.49 (43%) in r²SCAN+rVV10, 0.33 (29%) in optB88-vdW and 0.29 (25%) in RPBE. In rev-vdW-DF2, all of them were too strong. RPBE's error is mostly that of NH₃ and two alkanes, which it binds too weakly or not at all. In rev-vdW-DF2, 7 differences between them of over 0.2 eV (0.61 on average) were 25% off, and 100% had the right sign. So rev-vdW-DF2 missed our pass mark (0.2 eV and 25%, with differences under 50% off and 85% right in sign). Trends between faces are barely tested. No measured case had a halogen, a precursor or a large ligand, or was on Mo or a compound.", "In all 26 whole reactions that were checked against tabulated enthalpies (of metal halides, carbonyls and RuO₄), all four methods put the way from the gaseous precursor to the film too far uphill, by a mean 1.6 to 1.9 eV a molecule (47% to 57% of the mean size). Their spread doesn't show this error, and how it's shared among the steps is unknown.", "That check is of clean faces. Among spectators only two values were checked, water's binding among O on Ru and CO's barrier to burning among O on Rh (with 0.44 of a layer, against the measured 0.5), and the mean absolute error was 0.18 eV (20% of the mean size) in rev-vdW-DF2, 0.33 (37%) in r²SCAN+rVV10, 0.18 (21%) in optB88-vdW and 0.27 (30%) in RPBE. These are too few for a pass.", "A lower arrangement may exist. A fragment that is no step's reactant has seldom had such a start.", "Of 161 random states and tops on covered faces, a search twice as long from another seed found one lower by over 0.1 eV for 29 (18%), by 1.12 eV at most, and only a higher one for 25. It found one for 1 of the 2 that had none.", "In 14 random cases with no spin in the narrower cells, VASP's r²SCAN+rVV10 gave the saddles' heights over their two ends within 0.008 eV of this program's on average (1.0% of their mean size), and 0.04 eV at worst."], "search": "The learned potential PET-MAD relaxed 56 starts, and then 32 changes to the lowest. The starts brought the free molecule down onto the layer or into a hole in it, or took its poses from the clean face, so a lower form may lie behind a barrier. Another learned potential relaxed the lowest again. DFT relaxed 6 of the proposed structures.", "reaction": "Mo(PF3)6(g) → Mo(PF3)6*", "its_energy_eV": {"covered": {"rev-vdW-DF2": -0.55, "r²SCAN+rVV10": -0.78, "optB88-vdW": -0.8, "RPBE": 0.34, "range": "1.14 eV, 185% of their mean size (0.25 eV without RPBE)", "signs": "differ, but only by RPBE's"}, "clean": {"rev-vdW-DF2": -0.44, "r²SCAN+rVV10": -0.66, "optB88-vdW": -0.65, "RPBE": 0.37}}, "rise_from_the_clean_face_eV": {"rev-vdW-DF2": -0.11, "r²SCAN+rVV10": -0.12, "optB88-vdW": -0.15, "RPBE": -0.04, "range": "0.11 eV, 105% of their mean size (0.04 eV without RPBE)", "signs": "agree"}, "in_rev-vdW-DF2": {"bonded": "it lies clear of the slab", "bonded_on_the_clean_face": "no bond to the slab", "bonds_to_the_slab_Å": "none, and the nearest contact is 3.26 Å", "own_bonds_Å": {"Mo1–P3": 2.36, "F2–P3": 1.58, "P3–F4": 1.58, "P3–F5": 1.58, "Mo1–P7": 2.38, "F6–P7": 1.58, "P7–F8": 1.58, "P7–F9": 1.58, "Mo1–P11": 2.37, "F10–P11": 1.58, "P11–F12": 1.58, "P11–F13": 1.58, "Mo1–P15": 2.37, "F14–P15": 1.57, "P15–F16": 1.58, "P15–F17": 1.58, "Mo1–P19": 2.37, "F18–P19": 1.58, "P19–F20": 1.57, "P19–F21": 1.58, "Mo1–P23": 2.37, "F22–P23": 1.58, "P23–F24": 1.57, "P23–F25": 1.58}, "bader_charge_e": -0.09, "bader_charges_e": {"Mo1": 0.62, "F2": -0.79, "P3": 2.26, "F4": -0.79, "F5": -0.79, "F6": -0.8, "P7": 2.26, "F8": -0.79, "F9": -0.8, "F10": -0.81, "P11": 2.25, "F12": -0.79, "F13": -0.79, "F14": -0.79, "P15": 2.27, "F16": -0.79, "F17": -0.79, "F18": -0.79, "P19": 2.27, "F20": -0.79, "F21": -0.79, "F22": -0.79, "P23": 2.25, "F24": -0.79, "F25": -0.81}, "work_function_eV": {"the_layer_alone": 5.08, "with_it": 5.0}, "wavenumbers_cm-1": "4i 4 12 18 21 22 25 31 32 45 47 48 54 59 60 70 77 81 82 87 90 167 168 170 192 193 197 197 198 200 202 203 204 211 213 215 315 316 318 341 343 346 354 358 360 360 361 364 404 404 407 467 468 477 480 480 506 782 784 793 801 802 807 809 817 821 823 827 837 845 846 849 851 864 911", "to_the_nearest_spectators_Å": ["F13–N(l) 3.19", "F9–N(l) 3.27", "F25–N(l) 3.35"], "structure_Å": "Mo1 0.00 0.00 5.67; F2 -0.63 -1.65 8.58; P3 -0.66 -1.82 7.01; F4 -2.12 -2.41 6.90; F5 0.13 -3.19 6.94; F6 -0.27 2.69 3.50; P7 0.71 1.93 4.48; F8 1.13 3.18 5.35; F9 1.98 1.89 3.55; F10 1.95 -0.96 2.99; P11 1.29 -1.47 4.33; F12 2.59 -2.13 4.95; F13 0.64 -2.79 3.77; F14 -0.75 2.31 8.14; P15 -1.36 1.43 6.98; F16 -2.56 0.81 7.79; F17 -2.16 2.57 6.24; F18 2.44 -0.96 7.86; P19 1.91 0.28 7.04; F20 1.93 1.34 8.20; F21 3.27 0.68 6.35; F22 -3.33 -0.08 4.87; P23 -1.89 -0.36 4.28; F24 -2.18 -1.80 3.72; F25 -2.06 0.45 2.94; N(l) -0.53 -1.84 0.96; N(l) 0.68 1.39 0.59; N(l) -4.40 -0.81 0.89"}, "run_times": ["a search for a fragment's layers with the learned potential PET-MAD (137 atoms): 4,764 s on 16 vCPUs (AMD EPYC).", "anneals by molecular dynamics, and relaxations with a learned potential, and not DFT (108 atoms): 106 s on one shared H100.", "relaxations with a learned potential, and not DFT, 2 runs (108 to 133 atoms): 1 to 4 s each on one shared H100.", "rev-vdW-DF2 relaxation of a slab in our DFT code, 10 runs (108 to 133 atoms): 110 to 1,929 s each on 16 vCPUs (AMD EPYC, Intel Xeon).", "rev-vdW-DF2 single point on a slab in our DFT code, with a search for lower electronic states, 2 runs (108 atoms): 68 to 576 s each on 16 vCPUs (AMD EPYC, Intel Xeon).", "a search for a fragment's poses with the learned potential PET-MAD (125 atoms): 867 s on 16 vCPUs (AMD EPYC).", "a search for a fragment's poses among spectators with the learned potential PET-MAD (133 atoms): 646 s on 16 vCPUs (AMD EPYC).", "a run of our DFT code that needed more memory, 2 runs (108 to 133 atoms): 199 to 270 s each on 16 vCPUs (AMD EPYC, Intel Xeon).", "rev-vdW-DF2 single point on a slab in our DFT code, with a search for lower electronic states, 2 runs (108 to 133 atoms): 268 to 397 s each on 32 vCPUs (AMD EPYC).", "r²SCAN+rVV10 single point on a slab in our DFT code, with a search for lower electronic states, 2 runs (108 to 133 atoms): 410 to 684 s each on 16 vCPUs (AMD EPYC, Intel Xeon).", "optB88-vdW single point on a slab in our DFT code, with a search for lower electronic states, 2 runs (108 to 133 atoms): 113 to 143 s each on 16 vCPUs (AMD EPYC).", "RPBE single point on a slab in our DFT code, with a search for lower electronic states, 2 runs (108 to 133 atoms): 132 to 270 s each on 16 vCPUs (AMD EPYC, Intel Xeon).", "rev-vdW-DF2 force constants of an adsorbate by finite differences in our DFT code, 5 runs (133 atoms): 1,794 to 3,726 s each on 16 vCPUs (AMD EPYC, Intel Xeon)."]}